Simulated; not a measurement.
{"formula": "LaRh2Sn2", "space_group": "I4/mmm", "property": "electric field gradients and quadrupole couplings", "method": {"name": "r²SCAN", "program": "dft", "known_error": "In our tests on 74 crystals, 83 quadrupole couplings of various elements lay typically 10% from the measured ones, and within 25% four times in five, though small ones can be far off."}, "notes": ["The gradients are for atoms at rest. Vzz is the tensor's principal value of largest size. A coupling is the size of eQVzz/h, for the isotope's tabulated quadrupole moment Q (Stone, IAEA, INDC(NDS)-0833, 2021).", "Spin–orbit coupling is left out, which can move the gradients at and beside Sn. In our tests it moved some heavy elements' by next to nothing, and Bi's in Bi₂Se₃ by over half."], "caution": "Some of these results are doubtful; see the notes after them.", "structure": {"cell": {"a": 4.435, "c": 11.266}, "sites": [["La", "2a", 0, 0, 0], ["Rh", "4d", 0, 0.5, 0.25], ["Sn", "4e", 0, 0, 0.3706]], "relaxed_in": "r²SCAN", "starting_structure": "a calculated one from the Alexandria database"}, "values": {"sites": {"La": {"Vzz_1e21_V_per_m2": -5.25, "asymmetry": 0.0, "Vzz_axis": "along c", "isotope": "139La", "quadrupole_coupling_size_MHz": 26.1, "highest_NQR_line_MHz": 5.6}, "Rh": {"Vzz_1e21_V_per_m2": -3.49, "asymmetry": 0.0}, "Sn": {"Vzz_1e21_V_per_m2": 8.53, "asymmetry": 0.0}}}, "ground_state": {"method": "r²SCAN", "program": "dft", "energy_above_hull_meV_per_atom": 60, "magnetic_order": "none"}, "notes_on_the_results": {"notes": ["At Rh and Sn, a coarser mesh of k-points may change the gradient by up to a quarter, or by 0.04 × 10²¹ V/m² where it is small.", "The remaining notes are on the crystal's structure and ground state.", "The crystal lies 60 meV per atom above another structure of this formula, one from OQMD in space group P4/nmm."]}, "run_times": {"this_property": ["r²SCAN single point with electric field gradients (5 atoms, 4,000 k-points): 16 s on 16 vCPUs (Intel Xeon).", "r²SCAN single point with electric field gradients (5 atoms, 1,600 k-points): 26 s on 4 vCPUs (Intel Xeon).", "Together these used 6.0 vCPU-minutes."]}}